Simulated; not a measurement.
{"formula": "NiRu4Ir5", "space_group": "P4/mmm", "property": "relaxed structure and formation energy", "method": {"name": "r²SCAN", "program": "dft", "known_error": "On magnetic metals in our tests, it missed measured formation enthalpies by 0.08 eV per atom and volumes by 2% on average. Its competing phases and elements may have used any of our builds. Put on one zero, their energies agreed within 0.13 meV per atom in nine of ten, but about one magnetic run in fifty ended in another state."}, "notes": ["A learned potential took the relaxation's first steps, and DFT finished it. No distortion of lower symmetry was looked for, except any that an order of spins or orbitals brings, so the crystal may be unstable against one.", "The values with spin–orbit coupling rest on a further run, with no atom moved and the spins started along c. All the others leave it out.", "The hull is built from a list of measured and predicted phases of these elements, in the same method. Most of those were relaxed by a learned potential and then loosely by DFT, which in a few left the potential's cell as it was.", "In our tests the cohesive energies of 22 transition metals missed by 0.4 eV per atom on average, and a compound carries its elements' errors in proportion.", "The states at the Fermi level are averaged over about 0.1 eV.", "A label such as Ru1 counts that element's sites, in the structure's order.", "The formation energy is relative to ferromagnetic fcc Ni, hcp Ru and fcc Ir.", "Our list of phases has no other structure of this formula, so none was compared."], "caution": "Some of these results are doubtful; see the notes after them.", "values": {"formation_energy_eV_per_atom": -0.02, "energy_above_hull_meV_per_atom": 26, "cohesive_energy_eV_per_atom": 6.57, "band_gap_eV": 0.0, "states_at_fermi_level_per_eV_per_atom": 0.97, "unenhanced_sommerfeld_coefficient_mJ_per_K2_per_mol_of_atoms": 2.28, "density_g_per_cm3": 17.41, "volume_Å3_per_atom": 13.59, "magnetic_order": "ferromagnetic", "kind_of_order_is_decided_in_this_method": false, "net_moment_μB_per_formula_unit": 0.52, "formation_energy_with_spin_orbit_eV_per_atom": -0.027, "band_gap_with_spin_orbit_eV": 0.0, "states_at_fermi_level_with_spin_orbit_per_eV_per_atom": 0.98, "dimensions_of_bonding": 3, "is_polar": false, "nearest_neighbours_Å": {"Ni–Ir": 2.61, "Ru–Ir": 2.65, "Ir–Ir": 2.69}, "neighbours": {"Ni": "8 Ir at 2.61 Å and 4 Ni at 2.69 Å [cuboctahedron]", "Ru1": "8 Ir (4 at 2.65 and 4 at 2.72 Å) and 4 Ru at 2.69 Å [cuboctahedron]", "Ru2": "8 Ir (4 at 2.69 and 4 at 2.70 Å) and 4 Ru at 2.69 Å [cuboctahedron]", "Ir1": "4 Ir at 2.69 Å and 8 Ru at 2.70 Å [cuboctahedron]", "Ir2": "4 Ni at 2.61 Å, 4 Ru at 2.65 Å and 4 Ir at 2.69 Å [cuboctahedron]", "Ir3": "8 Ru (4 at 2.69 and 4 at 2.72 Å) and 4 Ir at 2.69 Å [cuboctahedron]"}, "shortest_distances_of_other_pairs_Å": {"Ni–Ru": 3.63}, "lowest_mixture_of_other_formulas": [{"formula": "RuIr", "space_group": "Pmma", "share_of_atoms": 0.8, "formation_energy_eV_per_atom": -0.052, "structure_is_from": "our own calculations"}, {"formula": "NiIr", "space_group": "I4_1/amd", "share_of_atoms": 0.2, "formation_energy_eV_per_atom": -0.021, "structure_is_from": "Alexandria"}], "energy_above_that_mixture_meV_per_atom": 26}, "structure": {"cell": {"a": 2.69, "c": 18.771}, "sites": [["Ni", "1a", 0, 0, 0], ["Ru", "2g", 0, 0, 0.1932], ["Ru", "2g", 0, 0, 0.398], ["Ir", "1d", 0.5, 0.5, 0.5], ["Ir", "2h", 0.5, 0.5, 0.0952], ["Ir", "2h", 0.5, 0.5, 0.2969]], "relaxed_in": "r²SCAN", "before_relaxation": {"source": "a calculated one from the Alexandria database", "space_group": "P4/mmm", "cell": {"a": 2.717, "c": 18.938}, "sites": [["Ni", "1a", 0, 0, 0], ["Ru", "2g", 0, 0, 0.1934], ["Ru", "2g", 0, 0, 0.3981], ["Ir", "1d", 0.5, 0.5, 0.5], ["Ir", "2h", 0.5, 0.5, 0.0957], ["Ir", "2h", 0.5, 0.5, 0.2973]]}}, "notes_on_the_results": {"notes": ["The magnetic order is undecided, since the lowest states are too close to rank with confidence. DFT often gives a metal weak moments that the real one lacks, so this one's may not be real."]}, "run_times": {"relaxation_and_ground_state": ["The learned potential PET-OMat, first guess at the structure, which DFT may not use (10 atoms): 7 s on 4 vCPUs (AMD EPYC).", "r²SCAN single point, 5 runs (10 atoms): from 12 s (400 k-points, light settings) to 32 s (512 k-points, spin-polarised, light settings) on 4 vCPUs (AMD EPYC), summing to 1.8 min.", "r²SCAN single point, 5 runs (spin-polarised): from 14 s (10 atoms, 676 k-points) to 47 s (20 atoms, 338 k-points) on 16 vCPUs (AMD EPYC), summing to 2.1 min.", "r²SCAN relaxation, 4 runs (spin-polarised): from 18 s (10 atoms, 676 k-points, 3 steps) to 2.4 min (20 atoms, 338 k-points, 4 steps) on 16 vCPUs, summing to 3.3 min.", "r²SCAN relaxation (10 atoms, 288 k-points, 5 steps): 26 s on 4 vCPUs (AMD EPYC).", "r²SCAN single point, 4 runs (spin-polarised, light settings): from 49 s (20 atoms, 200 k-points) to 3.6 min (40 atoms, 128 k-points) on 16 vCPUs, summing to 9.2 min.", "r²SCAN single point with band energies (10 atoms, 676 k-points, bands at 198 k-points, spin-polarised): 25 s on 16 vCPUs (AMD EPYC).", "r²SCAN single point with density of states (10 atoms, 162 k-points, 1,296-point k-mesh for the density of states, spin-polarised): 18 s on 16 vCPUs (AMD EPYC).", "r²SCAN+SOC single point with density of states (10 atoms, 162 k-points, 1,296-point k-mesh for the density of states): 26 s on 16 vCPUs (AMD EPYC).", "Together these used 4.4 vCPU-hours."]}}